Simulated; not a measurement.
{"material": "monolayer MoTe₂ on Al(100)", "family": "contacts to monolayer semiconductors", "design": {"channel": "MoTe2", "contact": "Al", "face": "(100)"}, "system": "monolayer MoTe₂ on Al(100)", "channel": "MoTe₂", "contact": "Al", "contact_structure": "fcc", "contact_face": "(100)", "method": "One unstrained sheet on a slab of the contact, relaxed in r²SCAN+rVV10 by our DFT code, with 0.1 eV of Gaussian smearing, from a structure that the learned potential PET-MAD had chosen and relaxed. The free sheet's HSE06 band edges, with spin–orbit shifts from r²SCAN in VASP, are placed by the electrostatic potential at the sheet's innermost atoms. The values are the cells' weighted mean.", "check_against_measurements": {"summary": "Against published spectra of 18 monolayers on clean conductors (such as those of Bruix et al.), hole barriers were 0.20 eV off (root mean square, and 0.64 at worst), and the change from one channel to another 0.13 eV off, while three monolayer transistors' electron barriers (Xing et al. and Liu et al.) were 0.16 to 0.63 eV under the calculated ones. The change from one contact to another is much less sure: in those spectra it was 0.23 eV off, no better than predicting no change (0.20), and in devices, mostly of thicker flakes that were calculated as one sheet, it was 0.34 eV off against 0.42, a gain that rests on one laboratory's series, with only 5 of 14 large calculated changes measured at half their size or more. One more measured contact gave no result, as its relaxation didn't settle. A later comparison, with one spectrum each of MoSSe, WSSe, PtTe₂, phosphorene, arsenene and PbI₂ (such as that of Sakano et al.), was worse: their hole barriers were 0.38 eV off (0.73 for phosphorene), and a change of channel 0.41 eV, against 0.73 for predicting none. Beyond those, only the dichalcogenides of Mo and W, PtSe₂, InSe and GaSe were compared. The other properties, the metallic compounds and most of the other contacts weren't.", "properties": {"electron barrier": {"bar": "missed, with an error of 0.23 eV in a change of contact in spectra, against 0.20 for predicting no change, though it met the bar in devices and, over all the spectra, for a change of channel", "least_change_taken_as_resolved": "0.45 eV"}, "hole barrier": {"bar": "missed, with an error of 0.23 eV in a change of contact in spectra, against 0.20 for predicting no change, though it met the bar in devices and, over all the spectra, for a change of channel", "least_change_taken_as_resolved": "0.45 eV"}}, "failed": {"a barrier's change between two contacts, against spectra": "an error in a change of 0.23 eV, against a bar of 0.40 and 0.20 for predicting no change, though it beat that against devices"}}, "limits": "This is an ideal, clean and static contact to an undoped sheet, unlike a metal that is evaporated straight onto one. The free sheet's edges are moved rigidly, which leaves out the contact's screening of the gap and the mixing of their states. Barriers read from transistors can be far lower. Only pure Fe, Co and Ni have spin, and no charge density wave is looked for. The sheet can shift one thin slab's work function by up to about 0.3 eV.", "definitions": "The electron barrier is the sheet's conduction edge less the Fermi level, and the hole barrier the Fermi level less its valence edge. The spacing is between the two facing planes of atoms. The work of separation parts the two without letting either relax.", "free_sheet": {"structure": "2H", "lattice_A": [3.539, 3.539], "ionisation_energy_eV": 5.079, "electron_affinity_eV": 3.703}, "values": {"electron_barrier_eV": 0.667, "hole_barrier_eV": 0.709, "work_function_of_slab_underside_eV": 4.4, "vacuum_level_change_on_adding_sheet_eV": -0.036, "rigid_work_of_separation_J_per_m2": 0.423, "spacing_between_outer_planes_A": 3.256}, "cells": [{"contact_thickness": "5 planes", "contact_strains": [0.012, -0.0202], "area_A2": 173.52, "weight": 0.5, "values": {"electron_barrier_eV": 0.701, "hole_barrier_eV": 0.675, "work_function_of_slab_underside_eV": 4.44, "vacuum_level_change_on_adding_sheet_eV": -0.041, "rigid_work_of_separation_J_per_m2": 0.414, "spacing_between_outer_planes_A": 3.275}, "largest_force_eV_per_A": 0.009, "structure_from_learned_potential": {"cell_A": [[-3.539, 12.259, 0.0], [-14.155, 0.0, 0.0], [0.0, 0.0, 28.83]], "symbols": ["Mo", "Te", "Te", "Mo", "Te", "Te", "Mo", "Te", "Te", "Mo", "Te", "Te", "Mo", "Te", "Te", "Mo", "Te", "Te", "Mo", "Te", "Te", "Mo", "Te", "Te", "Mo", "Te", "Te", "Mo", "Te", "Te", "Mo", "Te", "Te", "Mo", "Te", "Te", "Mo", "Te", "Te", "Mo", "Te", "Te", "Mo", "Te", "Te", "Mo", "Te", "Te", "Al", "Al", "Al", "Al", "Al", "Al", "Al", "Al", "Al", "Al", "Al", "Al", "Al", "Al", "Al", "Al", "Al", "Al", "Al", "Al", "Al", "Al", "Al", "Al", "Al", "Al", "Al", "Al", "Al", "Al", "Al", "Al", "Al", "Al", "Al", "Al", "Al", "Al", "Al", "Al", "Al", "Al", "Al", "Al", "Al", "Al", "Al", "Al", "Al", "Al", "Al", "Al", "Al", "Al", "Al", "Al", "Al", "Al", "Al", "Al", "Al", "Al", "Al", "Al", "Al", "Al", "Al", "Al", "Al", "Al", "Al", "Al", "Al", "Al", "Al", "Al", "Al", "Al", "Al", "Al", "Al", "Al", "Al", "Al", "Al", "Al", "Al", "Al", "Al", "Al", "Al", "Al", "Al", "Al", "Al", "Al", "Al", "Al", "Al", "Al", "Al", "Al", "Al", "Al", "Al", "Al", "Al", "Al", "Al", "Al"], "positions_A": [[-22.153, 8.231, 20.026], [-22.153, 10.266, 21.822], [-22.153, 10.266, 18.218], [-23.923, 11.288, 20.029], [-23.923, 13.327, 21.825], [-23.924, 13.329, 18.234], [-25.696, 14.349, 20.036], [-25.694, 16.395, 21.825], [-25.694, 16.395, 18.246], [-27.47, 17.416, 20.035], [-27.463, 19.463, 21.82], [-27.464, 19.462, 18.238], [-18.612, 8.219, 20.028], [-18.611, 10.26, 21.816], [-18.608, 10.259, 18.226], [-20.386, 11.28, 20.028], [-20.383, 13.323, 21.82], [-20.382, 13.327, 18.24], [-22.157, 14.351, 20.031], [-22.154, 16.394, 21.823], [-22.155, 16.394, 18.237], [-23.924, 17.424, 20.03], [-23.923, 19.463, 21.822], [-23.922, 19.46, 18.224], [-15.071, 8.218, 20.028], [-15.074, 10.259, 21.82], [-15.072, 10.262, 18.218], [-16.839, 11.283, 20.023], [-16.84, 13.32, 21.822], [-16.842, 13.33, 18.222], [-18.608, 14.351, 20.029], [-18.61, 16.389, 21.825], [-18.61, 16.39, 18.224], [-20.379, 17.416, 20.03], [-20.38, 19.457, 21.82], [-20.376, 19.451, 18.222], [-11.544, 8.225, 20.028], [-11.537, 10.264, 21.819], [-11.538, 10.27, 18.225], [-13.309, 11.288, 20.028], [-13.304, 13.325, 21.826], [-13.307, 13.332, 18.226], [-15.074, 14.351, 20.035], [-15.074, 16.391, 21.83], [-15.076, 16.391, 18.227], [-16.842, 17.413, 20.036], [-16.844, 19.457, 21.825], [-16.842, 19.453, 18.224], [0.01, 0.004, 15.151], [-1.751, 6.135, 15.168], [-2.239, 3.347, 15.14], [-2.72, 0.54, 15.195], [-4.006, 9.461, 15.188], [-4.488, 6.683, 15.134], [-4.986, 3.89, 15.18], [-5.455, 1.099, 15.172], [-6.735, 10.018, 15.146], [-7.241, 7.235, 15.159], [-7.725, 4.456, 15.193], [-8.206, 1.656, 15.128], [-9.49, 10.57, 15.135], [-9.979, 7.808, 15.195], [-10.468, 5.012, 15.141], [-10.941, 2.225, 15.151], [-12.224, 11.148, 15.174], [-12.714, 8.369, 15.161], [-13.2, 5.566, 15.149], [-13.652, 2.805, 15.159], [-14.946, 11.722, 15.163], [-15.446, 8.916, 15.155], [-12.547, 1.114, 13.134], [-14.316, 7.244, 13.134], [-14.799, 4.458, 13.134], [-1.126, 1.672, 13.134], [-16.568, 10.587, 13.134], [-2.895, 7.801, 13.134], [-3.378, 5.015, 13.134], [-3.86, 2.229, 13.134], [-5.147, 11.144, 13.134], [-5.63, 8.358, 13.134], [-6.112, 5.572, 13.134], [-6.595, 2.786, 13.134], [-7.882, 11.702, 13.134], [-8.364, 8.915, 13.134], [-8.847, 6.129, 13.134], [-9.33, 3.343, 13.134], [-7.078, 0.0, 13.134], [-11.099, 9.473, 13.134], [-11.582, 6.687, 13.134], [-12.064, 3.9, 13.134], [-9.812, 0.557, 13.134], [-13.833, 10.03, 13.134], [-10.938, 2.229, 11.093], [-12.708, 8.358, 11.093], [-13.19, 5.572, 11.093], [-13.673, 2.786, 11.093], [-14.959, 11.702, 11.093], [-15.442, 8.915, 11.093], [-1.769, 6.129, 11.093], [-2.252, 3.343, 11.093], [0.0, 0.0, 11.093], [-4.021, 9.473, 11.093], [-4.504, 6.687, 11.093], [-4.986, 3.9, 11.093], [-2.734, 0.557, 11.093], [-6.756, 10.03, 11.093], [-7.238, 7.244, 11.093], [-7.721, 4.458, 11.093], [-5.469, 1.114, 11.093], [-9.49, 10.587, 11.093], [-9.973, 7.801, 11.093], [-10.456, 5.015, 11.093], [-8.204, 1.672, 11.093], [-12.225, 11.144, 11.093], [-9.33, 3.343, 9.042], [-11.099, 9.473, 9.042], [-11.582, 6.687, 9.042], [-12.064, 3.9, 9.042], [-9.812, 0.557, 9.042], [-13.833, 10.03, 9.042], [-14.316, 7.244, 9.042], [-14.799, 4.458, 9.042], [-12.547, 1.114, 9.042], [-16.568, 10.587, 9.042], [-2.895, 7.801, 9.042], [-3.378, 5.015, 9.042], [-1.126, 1.672, 9.042], [-5.147, 11.144, 9.042], [-5.63, 8.358, 9.042], [-6.112, 5.572, 9.042], [-3.86, 2.229, 9.042], [-7.882, 11.702, 9.042], [-8.364, 8.915, 9.042], [-8.847, 6.129, 9.042], [-6.595, 2.786, 9.042], [-7.078, 0.0, 9.042], [-7.721, 4.458, 7.0], [-9.49, 10.587, 7.0], [-9.973, 7.801, 7.0], [-10.456, 5.015, 7.0], [-8.204, 1.672, 7.0], [-12.225, 11.144, 7.0], [-12.708, 8.358, 7.0], [-13.19, 5.572, 7.0], [-10.938, 2.229, 7.0], [-14.959, 11.702, 7.0], [-15.442, 8.915, 7.0], [-1.769, 6.129, 7.0], [-13.673, 2.786, 7.0], [0.0, 0.0, 7.0], [-4.021, 9.473, 7.0], [-4.504, 6.687, 7.0], [-2.252, 3.343, 7.0], [-2.734, 0.557, 7.0], [-6.756, 10.03, 7.0], [-7.238, 7.244, 7.0], [-4.986, 3.9, 7.0], [-5.469, 1.114, 7.0]]}, "structure_after_dft": {"cell_A": [[-3.539, 12.259, 0.0], [-14.155, 0.0, 0.0], [0.0, 0.0, 28.83]], "symbols": ["Mo", "Te", "Te", "Mo", "Te", "Te", "Mo", "Te", "Te", "Mo", "Te", "Te", "Mo", "Te", "Te", "Mo", "Te", "Te", "Mo", "Te", "Te", "Mo", "Te", "Te", "Mo", "Te", "Te", "Mo", "Te", "Te", "Mo", "Te", "Te", "Mo", "Te", "Te", "Mo", "Te", "Te", "Mo", "Te", "Te", "Mo", "Te", "Te", "Mo", "Te", "Te", "Al", "Al", "Al", "Al", "Al", "Al", "Al", "Al", "Al", "Al", "Al", "Al", "Al", "Al", "Al", "Al", "Al", "Al", "Al", "Al", "Al", "Al", "Al", "Al", "Al", "Al", "Al", "Al", "Al", "Al", "Al", "Al", "Al", "Al", "Al", "Al", "Al", "Al", "Al", "Al", "Al", "Al", "Al", "Al", "Al", "Al", "Al", "Al", "Al", "Al", "Al", "Al", "Al", "Al", "Al", "Al", "Al", "Al", "Al", "Al", "Al", "Al", "Al", "Al", "Al", "Al", "Al", "Al", "Al", "Al", "Al", "Al", "Al", "Al", "Al", "Al", "Al", "Al", "Al", "Al", "Al", "Al", "Al", "Al", "Al", "Al", "Al", "Al", "Al", "Al", "Al", "Al", "Al", "Al", "Al", "Al", "Al", "Al", "Al", "Al", "Al", "Al", "Al", "Al", "Al", "Al", "Al", "Al", "Al", "Al"], "positions_A": [[-22.156, 8.223, 20.162], [-22.153, 10.262, 21.958], [-22.153, 10.259, 18.36], [-23.922, 11.284, 20.165], [-23.921, 13.328, 21.955], [-23.924, 13.32, 18.36], [-25.694, 14.346, 20.164], [-25.693, 16.393, 21.953], [-25.701, 16.392, 18.366], [-27.469, 17.414, 20.166], [-27.463, 19.459, 21.958], [-27.476, 19.466, 18.371], [-18.612, 8.213, 20.166], [-18.616, 10.257, 21.96], [-18.603, 10.252, 18.368], [-20.384, 11.275, 20.162], [-20.387, 13.323, 21.951], [-20.378, 13.318, 18.367], [-22.158, 14.344, 20.155], [-22.158, 16.389, 21.948], [-22.156, 16.391, 18.364], [-23.929, 17.415, 20.156], [-23.926, 19.454, 21.955], [-23.927, 19.459, 18.361], [-15.075, 8.218, 20.177], [-15.077, 10.263, 21.969], [-15.074, 10.265, 18.375], [-16.844, 11.283, 20.172], [-16.847, 13.328, 21.965], [-16.84, 13.329, 18.372], [-18.611, 14.349, 20.166], [-18.617, 16.39, 21.964], [-18.607, 16.393, 18.368], [-20.38, 17.412, 20.165], [-20.386, 19.451, 21.964], [-20.374, 19.453, 18.367], [-11.545, 8.225, 20.172], [-11.535, 10.267, 21.966], [-11.549, 10.27, 18.371], [-13.308, 11.29, 20.177], [-13.302, 13.332, 21.969], [-13.313, 13.328, 18.369], [-15.072, 14.352, 20.178], [-15.073, 16.395, 21.97], [-15.081, 16.39, 18.369], [-16.842, 17.414, 20.178], [-16.846, 19.457, 21.971], [-16.847, 19.458, 18.373], [0.005, 0.002, 15.079], [-1.762, 6.129, 15.092], [-2.244, 3.354, 15.067], [-2.73, 0.555, 15.138], [-4.014, 9.467, 15.116], [-4.496, 6.696, 15.063], [-4.985, 3.904, 15.128], [-5.47, 1.11, 15.114], [-6.752, 10.032, 15.08], [-7.243, 7.248, 15.092], [-7.724, 4.455, 15.142], [-8.213, 1.666, 15.058], [-9.5, 10.587, 15.062], [-9.978, 7.805, 15.137], [-10.461, 5.008, 15.074], [-10.946, 2.226, 15.078], [-12.234, 11.15, 15.104], [-12.708, 8.358, 15.091], [-13.194, 5.56, 15.073], [-13.667, 2.794, 15.085], [-14.957, 11.71, 15.092], [-15.441, 8.905, 15.079], [-12.547, 1.114, 13.06], [-14.316, 7.244, 13.06], [-14.799, 4.458, 13.06], [-1.126, 1.672, 13.06], [-16.568, 10.587, 13.06], [-2.895, 7.801, 13.06], [-3.378, 5.015, 13.06], [-3.86, 2.229, 13.06], [-5.147, 11.144, 13.06], [-5.63, 8.358, 13.06], [-6.112, 5.572, 13.06], [-6.595, 2.786, 13.06], [-7.882, 11.702, 13.06], [-8.364, 8.915, 13.06], [-8.847, 6.129, 13.06], [-9.33, 3.343, 13.06], [-7.078, 0.0, 13.06], [-11.099, 9.473, 13.06], [-11.582, 6.687, 13.06], [-12.064, 3.9, 13.06], [-9.812, 0.557, 13.06], [-13.833, 10.03, 13.06], [-10.938, 2.229, 11.021], [-12.708, 8.358, 11.021], [-13.19, 5.572, 11.021], [-13.673, 2.786, 11.021], [-14.959, 11.702, 11.021], [-15.442, 8.915, 11.021], [-1.769, 6.129, 11.021], [-2.252, 3.343, 11.021], [0.0, 0.0, 11.021], [-4.021, 9.473, 11.021], [-4.504, 6.687, 11.021], [-4.986, 3.9, 11.021], [-2.734, 0.557, 11.021], [-6.756, 10.03, 11.021], [-7.238, 7.244, 11.021], [-7.721, 4.458, 11.021], [-5.469, 1.114, 11.021], [-9.49, 10.587, 11.021], [-9.973, 7.801, 11.021], [-10.456, 5.015, 11.021], [-8.204, 1.672, 11.021], [-12.225, 11.144, 11.021], [-9.33, 3.343, 8.986], [-11.099, 9.473, 8.986], [-11.582, 6.687, 8.986], [-12.064, 3.9, 8.986], [-9.812, 0.557, 8.986], [-13.833, 10.03, 8.986], [-14.316, 7.244, 8.986], [-14.799, 4.458, 8.986], [-12.547, 1.114, 8.986], [-16.568, 10.587, 8.986], [-2.895, 7.801, 8.986], [-3.378, 5.015, 8.986], [-1.126, 1.672, 8.986], [-5.147, 11.144, 8.986], [-5.63, 8.358, 8.986], [-6.112, 5.572, 8.986], [-3.86, 2.229, 8.986], [-7.882, 11.702, 8.986], [-8.364, 8.915, 8.986], [-8.847, 6.129, 8.986], [-6.595, 2.786, 8.986], [-7.078, 0.0, 8.986], [-7.721, 4.458, 6.955], [-9.49, 10.587, 6.955], [-9.973, 7.801, 6.955], [-10.456, 5.015, 6.955], [-8.204, 1.672, 6.955], [-12.225, 11.144, 6.955], [-12.708, 8.358, 6.955], [-13.19, 5.572, 6.955], [-10.938, 2.229, 6.955], [-14.959, 11.702, 6.955], [-15.442, 8.915, 6.955], [-1.769, 6.129, 6.955], [-13.673, 2.786, 6.955], [0.0, 0.0, 6.955], [-4.021, 9.473, 6.955], [-4.504, 6.687, 6.955], [-2.252, 3.343, 6.955], [-2.734, 0.557, 6.955], [-6.756, 10.03, 6.955], [-7.238, 7.244, 6.955], [-4.986, 3.9, 6.955], [-5.469, 1.114, 6.955]]}}, {"contact_thickness": "6 planes", "contact_strains": [0.012, -0.0202], "area_A2": 173.52, "weight": 0.5, "values": {"electron_barrier_eV": 0.633, "hole_barrier_eV": 0.743, "work_function_of_slab_underside_eV": 4.361, "vacuum_level_change_on_adding_sheet_eV": -0.031, "rigid_work_of_separation_J_per_m2": 0.432, "spacing_between_outer_planes_A": 3.238}, "largest_force_eV_per_A": 0.008, "structure_from_learned_potential": {"cell_A": [[-3.539, 12.259, 0.0], [-14.155, 0.0, 0.0], [0.0, 0.0, 30.831]], "symbols": ["Mo", "Te", "Te", "Mo", "Te", "Te", "Mo", "Te", "Te", "Mo", "Te", "Te", "Mo", "Te", "Te", "Mo", "Te", "Te", "Mo", "Te", "Te", "Mo", "Te", "Te", "Mo", "Te", "Te", "Mo", "Te", "Te", "Mo", "Te", "Te", "Mo", "Te", "Te", "Mo", "Te", "Te", "Mo", "Te", "Te", "Mo", "Te", "Te", "Mo", "Te", "Te", "Al", "Al", "Al", "Al", "Al", "Al", "Al", "Al", "Al", "Al", "Al", "Al", "Al", "Al", "Al", "Al", "Al", "Al", "Al", "Al", "Al", "Al", "Al", "Al", "Al", "Al", "Al", "Al", "Al", "Al", "Al", "Al", "Al", "Al", "Al", "Al", "Al", "Al", "Al", "Al", "Al", "Al", "Al", "Al", "Al", "Al", "Al", "Al", "Al", "Al", "Al", "Al", "Al", "Al", "Al", "Al", "Al", "Al", "Al", "Al", "Al", "Al", "Al", "Al", "Al", "Al", "Al", "Al", "Al", "Al", "Al", "Al", "Al", "Al", "Al", "Al", "Al", "Al", "Al", "Al", "Al", "Al", "Al", "Al", "Al", "Al", "Al", "Al", "Al", "Al", "Al", "Al", "Al", "Al", "Al", "Al", "Al", "Al", "Al", "Al", "Al", "Al", "Al", "Al", "Al", "Al", "Al", "Al", "Al", "Al", "Al", "Al", "Al", "Al", "Al", "Al", "Al", "Al", "Al", "Al", "Al", "Al", "Al", "Al", "Al", "Al", "Al", "Al", "Al", "Al", "Al", "Al"], "positions_A": [[-22.152, 8.231, 22.026], [-22.153, 10.266, 23.823], [-22.153, 10.266, 20.218], [-23.922, 11.287, 22.03], [-23.923, 13.327, 23.826], [-23.924, 13.33, 20.235], [-25.696, 14.349, 22.037], [-25.694, 16.396, 23.826], [-25.694, 16.396, 20.247], [-27.47, 17.416, 22.036], [-27.463, 19.463, 23.821], [-27.463, 19.462, 20.24], [-18.611, 8.218, 22.028], [-18.61, 10.26, 23.816], [-18.608, 10.258, 20.227], [-20.385, 11.279, 22.028], [-20.382, 13.322, 23.82], [-20.381, 13.327, 20.241], [-22.156, 14.35, 22.032], [-22.154, 16.393, 23.824], [-22.155, 16.393, 20.238], [-23.924, 17.424, 22.031], [-23.923, 19.463, 23.822], [-23.922, 19.46, 20.224], [-15.07, 8.218, 22.028], [-15.073, 10.258, 23.82], [-15.071, 10.261, 20.218], [-16.838, 11.283, 22.023], [-16.84, 13.319, 23.822], [-16.841, 13.329, 20.222], [-18.607, 14.35, 22.029], [-18.61, 16.388, 23.825], [-18.609, 16.389, 20.225], [-20.378, 17.415, 22.031], [-20.379, 19.456, 23.82], [-20.375, 19.45, 20.223], [-11.544, 8.225, 22.03], [-11.537, 10.265, 23.82], [-11.538, 10.27, 20.226], [-13.309, 11.288, 22.029], [-13.304, 13.325, 23.827], [-13.306, 13.333, 20.226], [-15.074, 14.351, 22.036], [-15.073, 16.391, 23.831], [-15.075, 16.391, 20.228], [-16.842, 17.413, 22.037], [-16.843, 19.457, 23.826], [-16.841, 19.452, 20.225], [0.008, 0.004, 17.148], [-1.753, 6.136, 17.167], [-2.241, 3.346, 17.136], [-2.721, 0.54, 17.196], [-4.006, 9.461, 17.188], [-4.49, 6.682, 17.131], [-4.988, 3.889, 17.18], [-5.455, 1.098, 17.171], [-6.736, 10.017, 17.144], [-7.244, 7.234, 17.157], [-7.727, 4.455, 17.194], [-8.206, 1.657, 17.124], [-9.491, 10.569, 17.132], [-9.981, 7.808, 17.195], [-10.469, 5.012, 17.138], [-10.942, 2.225, 17.148], [-12.225, 11.148, 17.173], [-12.715, 8.37, 17.159], [-13.201, 5.568, 17.146], [-13.653, 2.805, 17.157], [-14.947, 11.723, 17.161], [-15.448, 8.918, 17.152], [-12.547, 1.114, 15.134], [-14.316, 7.244, 15.134], [-14.799, 4.458, 15.134], [-1.126, 1.672, 15.134], [-16.568, 10.587, 15.134], [-2.895, 7.801, 15.134], [-3.378, 5.015, 15.134], [-3.86, 2.229, 15.134], [-5.147, 11.144, 15.134], [-5.63, 8.358, 15.134], [-6.112, 5.572, 15.134], [-6.595, 2.786, 15.134], [-7.882, 11.702, 15.134], [-8.364, 8.915, 15.134], [-8.847, 6.129, 15.134], [-9.33, 3.343, 15.134], [-7.078, 0.0, 15.134], [-11.099, 9.473, 15.134], [-11.582, 6.687, 15.134], [-12.064, 3.9, 15.134], [-9.812, 0.557, 15.134], [-13.833, 10.03, 15.134], [-10.938, 2.229, 13.111], [-12.708, 8.358, 13.111], [-13.19, 5.572, 13.111], [-13.673, 2.786, 13.111], [-14.959, 11.702, 13.111], [-15.442, 8.915, 13.111], [-1.769, 6.129, 13.111], [-2.252, 3.343, 13.111], [0.0, 0.0, 13.111], [-4.021, 9.473, 13.111], [-4.504, 6.687, 13.111], [-4.986, 3.9, 13.111], [-2.734, 0.557, 13.111], [-6.756, 10.03, 13.111], [-7.238, 7.244, 13.111], [-7.721, 4.458, 13.111], [-5.469, 1.114, 13.111], [-9.49, 10.587, 13.111], [-9.973, 7.801, 13.111], [-10.456, 5.015, 13.111], [-8.204, 1.672, 13.111], [-12.225, 11.144, 13.111], [-9.33, 3.343, 11.07], [-11.099, 9.473, 11.07], [-11.582, 6.687, 11.07], [-12.064, 3.9, 11.07], [-9.812, 0.557, 11.07], [-13.833, 10.03, 11.07], [-14.316, 7.244, 11.07], [-14.799, 4.458, 11.07], [-12.547, 1.114, 11.07], [-16.568, 10.587, 11.07], [-2.895, 7.801, 11.07], [-3.378, 5.015, 11.07], [-1.126, 1.672, 11.07], [-5.147, 11.144, 11.07], [-5.63, 8.358, 11.07], [-6.112, 5.572, 11.07], [-3.86, 2.229, 11.07], [-7.882, 11.702, 11.07], [-8.364, 8.915, 11.07], [-8.847, 6.129, 11.07], [-6.595, 2.786, 11.07], [-7.078, 0.0, 11.07], [-7.721, 4.458, 9.04], [-9.49, 10.587, 9.04], [-9.973, 7.801, 9.04], [-10.456, 5.015, 9.04], [-8.204, 1.672, 9.04], [-12.225, 11.144, 9.04], [-12.708, 8.358, 9.04], [-13.19, 5.572, 9.04], [-10.938, 2.229, 9.04], [-14.959, 11.702, 9.04], [-15.442, 8.915, 9.04], [-1.769, 6.129, 9.04], [-13.673, 2.786, 9.04], [0.0, 0.0, 9.04], [-4.021, 9.473, 9.04], [-4.504, 6.687, 9.04], [-2.252, 3.343, 9.04], [-2.734, 0.557, 9.04], [-6.756, 10.03, 9.04], [-7.238, 7.244, 9.04], [-4.986, 3.9, 9.04], [-5.469, 1.114, 9.04], [-6.112, 5.572, 7.0], [-7.882, 11.702, 7.0], [-8.364, 8.915, 7.0], [-8.847, 6.129, 7.0], [-6.595, 2.786, 7.0], [-7.078, 0.0, 7.0], [-11.099, 9.473, 7.0], [-11.582, 6.687, 7.0], [-9.33, 3.343, 7.0], [-9.812, 0.557, 7.0], [-13.833, 10.03, 7.0], [-14.316, 7.244, 7.0], [-12.064, 3.9, 7.0], [-12.547, 1.114, 7.0], [-16.568, 10.587, 7.0], [-2.895, 7.801, 7.0], [-14.799, 4.458, 7.0], [-1.126, 1.672, 7.0], [-5.147, 11.144, 7.0], [-5.63, 8.358, 7.0], [-3.378, 5.015, 7.0], [-3.86, 2.229, 7.0]]}, "structure_after_dft": {"cell_A": [[-3.539, 12.259, 0.0], [-14.155, 0.0, 0.0], [0.0, 0.0, 30.831]], "symbols": ["Mo", "Te", "Te", "Mo", "Te", "Te", "Mo", "Te", "Te", "Mo", "Te", "Te", "Mo", "Te", "Te", "Mo", "Te", "Te", "Mo", "Te", "Te", "Mo", "Te", "Te", "Mo", "Te", "Te", "Mo", "Te", "Te", "Mo", "Te", "Te", "Mo", "Te", "Te", "Mo", "Te", "Te", "Mo", "Te", "Te", "Mo", "Te", "Te", "Mo", "Te", "Te", "Al", "Al", "Al", "Al", "Al", "Al", "Al", "Al", "Al", "Al", "Al", "Al", "Al", "Al", "Al", "Al", "Al", "Al", "Al", "Al", "Al", "Al", "Al", "Al", "Al", "Al", "Al", "Al", "Al", "Al", "Al", "Al", "Al", "Al", "Al", "Al", "Al", "Al", "Al", "Al", "Al", "Al", "Al", "Al", "Al", "Al", "Al", "Al", "Al", "Al", "Al", "Al", "Al", "Al", "Al", "Al", "Al", "Al", "Al", "Al", "Al", "Al", "Al", "Al", "Al", "Al", "Al", "Al", "Al", "Al", "Al", "Al", "Al", "Al", "Al", "Al", "Al", "Al", "Al", "Al", "Al", "Al", "Al", "Al", "Al", "Al", "Al", "Al", "Al", "Al", "Al", "Al", "Al", "Al", "Al", "Al", "Al", "Al", "Al", "Al", "Al", "Al", "Al", "Al", "Al", "Al", "Al", "Al", "Al", "Al", "Al", "Al", "Al", "Al", "Al", "Al", "Al", "Al", "Al", "Al", "Al", "Al", "Al", "Al", "Al", "Al", "Al", "Al", "Al", "Al", "Al", "Al"], "positions_A": [[-22.155, 8.223, 22.137], [-22.152, 10.262, 23.933], [-22.152, 10.26, 20.335], [-23.922, 11.283, 22.14], [-23.92, 13.328, 23.93], [-23.923, 13.32, 20.336], [-25.693, 14.346, 22.139], [-25.692, 16.393, 23.927], [-25.7, 16.392, 20.342], [-27.468, 17.413, 22.14], [-27.462, 19.458, 23.933], [-27.474, 19.466, 20.346], [-18.611, 8.215, 22.142], [-18.615, 10.258, 23.934], [-18.602, 10.254, 20.343], [-20.383, 11.276, 22.137], [-20.385, 13.324, 23.925], [-20.376, 13.319, 20.342], [-22.156, 14.345, 22.13], [-22.157, 16.39, 23.922], [-22.154, 16.393, 20.339], [-23.928, 17.416, 22.13], [-23.926, 19.454, 23.929], [-23.925, 19.461, 20.336], [-15.074, 8.218, 22.151], [-15.076, 10.263, 23.943], [-15.072, 10.265, 20.349], [-16.842, 11.284, 22.146], [-16.845, 13.328, 23.939], [-16.838, 13.329, 20.345], [-18.609, 14.35, 22.14], [-18.615, 16.39, 23.938], [-18.606, 16.394, 20.341], [-20.379, 17.414, 22.139], [-20.385, 19.452, 23.939], [-20.373, 19.455, 20.341], [-11.544, 8.224, 22.147], [-11.534, 10.266, 23.94], [-11.547, 10.27, 20.346], [-13.306, 11.289, 22.151], [-13.301, 13.331, 23.943], [-13.312, 13.327, 20.343], [-15.071, 14.351, 22.151], [-15.072, 16.394, 23.944], [-15.08, 16.39, 20.343], [-16.841, 17.413, 22.152], [-16.845, 19.457, 23.945], [-16.847, 19.458, 20.347], [-0.0, -0.005, 17.088], [-1.762, 6.122, 17.102], [-2.248, 3.343, 17.078], [-2.734, 0.551, 17.153], [-4.016, 9.462, 17.131], [-4.496, 6.688, 17.076], [-4.988, 3.901, 17.144], [-5.466, 1.116, 17.13], [-6.749, 10.031, 17.094], [-7.243, 7.247, 17.107], [-7.721, 4.463, 17.156], [-8.208, 1.675, 17.068], [-9.497, 10.591, 17.075], [-9.976, 7.811, 17.149], [-10.457, 5.017, 17.082], [-10.945, 2.228, 17.087], [-12.232, 11.153, 17.114], [-12.707, 8.363, 17.097], [-13.194, 5.561, 17.083], [-13.668, 2.788, 17.094], [-14.958, 11.709, 17.099], [-15.444, 8.904, 17.089], [-12.547, 1.114, 15.067], [-14.316, 7.244, 15.067], [-14.799, 4.458, 15.067], [-1.126, 1.672, 15.067], [-16.568, 10.587, 15.067], [-2.895, 7.801, 15.067], [-3.378, 5.015, 15.067], [-3.86, 2.229, 15.067], [-5.147, 11.144, 15.067], [-5.63, 8.358, 15.067], [-6.112, 5.572, 15.067], [-6.595, 2.786, 15.067], [-7.882, 11.702, 15.067], [-8.364, 8.915, 15.067], [-8.847, 6.129, 15.067], [-9.33, 3.343, 15.067], [-7.078, 0.0, 15.067], [-11.099, 9.473, 15.067], [-11.582, 6.687, 15.067], [-12.064, 3.9, 15.067], [-9.812, 0.557, 15.067], [-13.833, 10.03, 15.067], [-10.938, 2.229, 13.054], [-12.708, 8.358, 13.054], [-13.19, 5.572, 13.054], [-13.673, 2.786, 13.054], [-14.959, 11.702, 13.054], [-15.442, 8.915, 13.054], [-1.769, 6.129, 13.054], [-2.252, 3.343, 13.054], [0.0, 0.0, 13.054], [-4.021, 9.473, 13.054], [-4.504, 6.687, 13.054], [-4.986, 3.9, 13.054], [-2.734, 0.557, 13.054], [-6.756, 10.03, 13.054], [-7.238, 7.244, 13.054], [-7.721, 4.458, 13.054], [-5.469, 1.114, 13.054], [-9.49, 10.587, 13.054], [-9.973, 7.801, 13.054], [-10.456, 5.015, 13.054], [-8.204, 1.672, 13.054], [-12.225, 11.144, 13.054], [-9.33, 3.343, 11.029], [-11.099, 9.473, 11.029], [-11.582, 6.687, 11.029], [-12.064, 3.9, 11.029], [-9.812, 0.557, 11.029], [-13.833, 10.03, 11.029], [-14.316, 7.244, 11.029], [-14.799, 4.458, 11.029], [-12.547, 1.114, 11.029], [-16.568, 10.587, 11.029], [-2.895, 7.801, 11.029], [-3.378, 5.015, 11.029], [-1.126, 1.672, 11.029], [-5.147, 11.144, 11.029], [-5.63, 8.358, 11.029], [-6.112, 5.572, 11.029], [-3.86, 2.229, 11.029], [-7.882, 11.702, 11.029], [-8.364, 8.915, 11.029], [-8.847, 6.129, 11.029], [-6.595, 2.786, 11.029], [-7.078, 0.0, 11.029], [-7.721, 4.458, 9.022], [-9.49, 10.587, 9.022], [-9.973, 7.801, 9.022], [-10.456, 5.015, 9.022], [-8.204, 1.672, 9.022], [-12.225, 11.144, 9.022], [-12.708, 8.358, 9.022], [-13.19, 5.572, 9.022], [-10.938, 2.229, 9.022], [-14.959, 11.702, 9.022], [-15.442, 8.915, 9.022], [-1.769, 6.129, 9.022], [-13.673, 2.786, 9.022], [0.0, 0.0, 9.022], [-4.021, 9.473, 9.022], [-4.504, 6.687, 9.022], [-2.252, 3.343, 9.022], [-2.734, 0.557, 9.022], [-6.756, 10.03, 9.022], [-7.238, 7.244, 9.022], [-4.986, 3.9, 9.022], [-5.469, 1.114, 9.022], [-6.112, 5.572, 6.987], [-7.882, 11.702, 6.987], [-8.364, 8.915, 6.987], [-8.847, 6.129, 6.987], [-6.595, 2.786, 6.987], [-7.078, 0.0, 6.987], [-11.099, 9.473, 6.987], [-11.582, 6.687, 6.987], [-9.33, 3.343, 6.987], [-9.812, 0.557, 6.987], [-13.833, 10.03, 6.987], [-14.316, 7.244, 6.987], [-12.064, 3.9, 6.987], [-12.547, 1.114, 6.987], [-16.568, 10.587, 6.987], [-2.895, 7.801, 6.987], [-14.799, 4.458, 6.987], [-1.126, 1.672, 6.987], [-5.147, 11.144, 6.987], [-5.63, 8.358, 6.987], [-3.378, 5.015, 6.987], [-3.86, 2.229, 6.987]]}}], "run_times": ["starting structure from the learned potential PET-MAD, 2 runs (158 to 180 atoms): 56 to 65 s each on 16 vCPUs (AMD EPYC).", "r²SCAN+rVV10 relaxation in our DFT code, 2 runs (158 to 180 atoms): 547 to 599 s each on 60 vCPUs (AMD EPYC).", "r²SCAN+rVV10 single point in our DFT code, 2 runs (158 to 180 atoms): 205 to 253 s each on 60 vCPUs (AMD EPYC).", "r²SCAN+rVV10 single points on the whole and its two parts in our DFT code, 2 runs (158 to 180 atoms): 166 to 204 s each on 60 vCPUs (AMD EPYC)."]}